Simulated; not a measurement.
{"formula": "Sr2La6Cu3IrO16", "space_group": "C2/m", "property": "refractive index and optical absorption", "method": {"name": "r²SCAN by independent particles, moved to HSE06's gap, without excitons, local fields, phonons or spin–orbit coupling", "program": "dft", "known_error": "We have no test on magnets, and in our tests on 54 other crystals with direct gaps over 1.2 eV, it missed the refractive index measured below the gap by 3% on average."}, "notes": ["Spin–orbit coupling, which is left out, may change the gap and this spectrum.", "The onsets share the error of HSE06's gap. In our tests on 44 magnetic insulators of 3d metals, HSE06 missed the measured gap, mostly an edge of absorption, by 0.7 eV on average, and was usually too wide.", "Coordinates of k are in the reciprocal axes of the conventional cell.", "The remaining notes are on the crystal's structure and ground state.", "r²SCAN binds monovalent Cu in oxides too weakly against divalent Cu and the metal, by about 0.1 eV for each Cu atom in our test against measurement. So it makes Cu₂O unstable against CuO and Cu, though the real one is stable.", "The magnetic orders were compared without spin–orbit coupling, which is strong on Ir, and can change which is lowest.", "r²SCAN can choose the wrong magnetic order, or give one to a crystal that really has none."], "caution": "Some of these results are doubtful; see the notes after them.", "values": {"refractive_index_at_long_wavelengths": 2.33, "electronic_permittivity": 5.45, "refractive_index_at_589_nm": 2.7, "refractive_index_at_589_nm_by_polarisation": {"perpendicular to the bc plane": 2.23, "along c": 2.89, "along b": 2.93}, "birefringence_at_long_wavelengths": 0.29, "birefringence_at_589_nm": 0.701, "abbe_number": null, "onset_of_direct_absorption_at_1_per_μm_eV": 1.99, "onset_above_band_gap_eV": 0.38, "onset_of_direct_absorption_at_10_per_μm_eV": 2.28, "direct_absorption_at_589_nm_per_μm": 3.4, "efficiency_of_an_ideal_solar_cell_0.5_μm_thick_by_direct_absorption_percent": 20.6}, "structure": {"cell": {"a": 17.09, "b": 5.362, "c": 10.956, "beta": 129.96}, "sites": [["Sr", "4i", 0.3634, 0, 0.3781], ["La", "4i", 0.1394, 0, 0.3833], ["La", "4i", 0.142, 0, 0.909], ["La", "4i", 0.3562, 0, 0.8519], ["Cu", "2a", 0, 0, 0], ["Cu", "4i", 0.5011, 0, 0.7539], ["Ir", "2c", 0, 0, 0.5], ["O", "4i", 0.1584, 0, 0.6254], ["O", "4i", 0.1814, 0, 0.1741], ["O", "4i", 0.3085, 0, 0.0138], ["O", "4i", 0.316, 0, 0.5718], ["O", "8j", 0.0049, 0.2525, 0.1276], ["O", "8j", 0.0223, 0.2496, 0.6517]], "relaxed_in": "r²SCAN", "starting_structure": "a calculated one from the Materials Project"}, "ground_state": {"method": "r²SCAN", "program": "dft", "energy_above_hull_meV_per_atom": 38, "magnetic_order": "ferrimagnetic", "kind_of_order_is_decided_in_this_method": false}, "notes_on_the_results": {"notes": ["Every transition is moved up by 1.26 eV, which makes the least direct gap 1.62 eV, as in HSE06. That is also its band gap, to within 0.02 eV.", "The transition across r²SCAN's least direct gap, at the zone-boundary point k = (1, 0, 0), is forbidden or nearly so: its Kane energy 2|p|²/m is under 0.01 eV. The first transition at that point whose mean Kane energy is 1 eV or more lies 1.66 eV higher.", "Direct absorption that is under 1 per μm, but can still matter in a thick piece, begins at the least direct gap of 1.62 eV.", "Some polarisation reaches 1 per μm at 1.93 eV, and at 2.04 eV all of them do, a spread of 0.11 eV. The first polarisation lies at 9° from c and the last along b, 90° apart.", "Up to 9 eV, the mean ε₂, smoothed by 0.1 eV, has peaks of 3.5 at 2.6 eV, 3.4 at 3.4 eV and 5.0 at 7.2 eV.", "Light of 589 nm lies above the direct gap, so the index there is the real part of a complex one, which we haven't tested and which can change fast with the wavelength. The mean index rises by 0.0861 from 656 to 486 nm, for an Abbe number of 19.8, which doesn't count, since the crystal absorbs at or near those wavelengths.", "Sunlight (AM1.5G) offers 25.1 mA/cm² above the band gap of 1.61 eV, of which a film 500 nm thick on a mirror, with no reflection at its front, absorbs 17.2. With only the radiative loss of a perfect absorber with that gap, a film's efficiency would be 20.6%. That is as uncertain as the absorption near the edge.", "The shift exceeds the gap that it corrects, so the strength of the absorption near the edge is uncertain. Where that absorption is strong, the index is uncertain too, even at long wavelengths. In a magnet one shift for all transitions is crude, and those within an ion's own shell, which colour many such crystals, are missing. If p, d or f levels of Ir form a band edge, spin–orbit coupling mixes them, which can brighten a weak or forbidden transition, though not one that parity forbids, and can shrink the spread between polarisations. r²SCAN misplaces the f levels of La, so the transitions from or to them are unreliable.", "HSE06 can hold up moments and open a false gap in a compound of a 4d or 5d metal that is really a metal, as many ruthenates and molybdates are.", "The remaining notes are on the crystal's structure and ground state.", "The magnetic order is undecided, since the lowest states are too close to rank with confidence.", "Without a U, the gap in r²SCAN of a compound with moments on an open d shell can be several times too narrow."]}, "run_times": {"this_property": ["HSE06 single point with band energies (28 atoms, 24 k-points, bands at 4 k-points, spin-polarised): 1.9 min on 16 vCPUs (AMD EPYC).", "r²SCAN single point with independent-particle optics (28 atoms, 120 k-points, 60-point k-mesh for the optics, 299 bands, k·p interpolation between the k-points, spin-polarised): 2.2 min on 16 vCPUs (AMD EPYC).", "r²SCAN single point with independent-particle optics (28 atoms, 120 k-points, 1 k-point for the optics, 120 empty bands, spin-polarised): 87 s on 16 vCPUs (AMD EPYC).", "Together these used 90 vCPU-minutes."]}}